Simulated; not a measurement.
{"formula": "Hg5Te4Se", "space_group": "R3m", "property": "Seebeck coefficient against doping and temperature", "of": {"carriers": "holes"}, "method": {"name": "Boltzmann equation at a constant relaxation time, on HSE06's bands with spin–orbit coupling, as our own script fitted them to its levels and r²SCAN's", "program": "The DFT code and BoltzTraP2 26.3.1", "known_error": "In our tests on five undoped semimetals at 300 K, it had the wrong sign in two, and missed the measured coefficients by 8 to 79 μV/K, while it gave another, Fe₂VAl, a false gap of about 1 eV. In later tests with the DFT code on ScAs and WSi₂, whose bands overlap by over 1 eV, it had the right signs, and missed their small coefficients by up to 7 μV/K. In our tests on 16 doped crystals with gaps under 1 eV in r²SCAN, it missed 66 measured coefficients by 20 μV/K in the median, and nine in ten by under 70. Our checks add no k-points between the lines that a note describes, so a value can occasionally be off by several times what they show, above all where many bands cross near an edge, as in a supercell."}, "notes": ["The undoped values hang on the gap, and the coefficient above all on the assumption that electrons and holes have the same relaxation time.", "Each mass is that of one parabolic band with as many holes and the same conductivity or Seebeck coefficient. Those are of the holes alone, and count the undoped crystal's own among them.", "The values without an axis are for grains of all orientations side by side.", "While one sign of carrier conducts, the coefficient depends on how the relaxation time changes with energy, and not on its length. The second set of values has scattering in proportion to the density of states, which in doped crystals missed measurements by more, nearly always falling short, and sometimes had the wrong sign.", "Doping only moves the Fermi level in the static crystal's bands, which is crude at 10²¹ per cm³. Phonon drag and polarons are left out, and whether the crystal can be so doped or so heated isn't calculated."], "caution": "Some of these results are doubtful; see the notes after them.", "structure": {"cell": {"a": 4.564, "c": 55.823}, "sites": [["Hg", "3a", 0, 0, 0], ["Hg", "3a", 0, 0, 0.1968], ["Hg", "3a", 0, 0, 0.3942], ["Hg", "3a", 0, 0, 0.5983], ["Hg", "3a", 0, 0, 0.7953], ["Te", "3a", 0, 0, 0.1464], ["Te", "3a", 0, 0, 0.5478], ["Te", "3a", 0, 0, 0.7449], ["Te", "3a", 0, 0, 0.9492], ["Se", "3a", 0, 0, 0.3464]], "relaxed_in": "r²SCAN+rVV10", "starting_structure": "a calculated one from the Alexandria database"}, "values": {"net_doping_per_cm3": [1e+18, 1e+19, 1e+20, 1e+21], "seebeck_coefficient_microvolt_per_K": {"300 K": [23, 116, 63, null], "600 K": [-36, 44, 120, null], "900 K": [-40, -2, 143, null]}, "seebeck_coefficient_with_scattering_by_density_of_states_microvolt_per_K": {"300 K": [-56, 19, 7, null], "600 K": [-102, -87, 8, null], "900 K": [-95, -98, -32, null]}, "seebeck_coefficient_by_axis_microvolt_per_K": {"a": {"300 K": [42, 122, 59, null], "600 K": [-14, 64, 116, null], "900 K": [-27, 14, 143, null]}, "c": {"300 K": [-57, 75, 96, null], "600 K": [-108, -45, 144, null], "900 K": [-83, -59, 146, null]}}, "conductivity_over_relaxation_time_1e18_per_ohm_m_s": {"300 K": [0.59, 1.1, 4.9, null], "600 K": [1.6, 1.6, 4.9, null], "900 K": [2.9, 2.7, 5.0, null]}, "conductivity_over_relaxation_time_by_axis_1e18_per_ohm_m_s": {"a": {"300 K": [0.71, 1.5, 6.5, null], "600 K": [1.9, 1.9, 6.3, null], "900 K": [3.3, 3.2, 6.3, null]}, "c": {"300 K": [0.34, 0.47, 1.7, null], "600 K": [1.1, 0.88, 2.0, null], "900 K": [2.0, 1.8, 2.3, null]}}, "undoped_seebeck_coefficient_microvolt_per_K": {"300 K": -15, "600 K": -44, "900 K": -44}, "undoped_seebeck_coefficient_with_scattering_by_density_of_states_microvolt_per_K": {"300 K": -75, "600 K": -102, "900 K": -94}, "undoped_seebeck_coefficient_by_axis_microvolt_per_K": {"a": {"300 K": 5, "600 K": -24, "900 K": -31}, "c": {"300 K": -90, "600 K": -112, "900 K": -85}}, "undoped_conductivity_over_relaxation_time_1e18_per_ohm_m_s": {"300 K": 0.58, "600 K": 1.6, "900 K": 2.9}, "undoped_conductivity_over_relaxation_time_by_axis_1e18_per_ohm_m_s": {"a": {"300 K": 0.7, "600 K": 1.9, "900 K": 3.3}, "c": {"300 K": 0.36, "600 K": 1.1, "900 K": 2.0}}, "undoped_carriers_of_each_sign_per_cm3": {"300 K": 2e+18, "600 K": 7e+18, "900 K": 1.5e+19}, "fermi_level_below_the_valence_band_top_eV": {"300 K": [0.0, 0.05, 0.18, null], "600 K": [-0.03, 0.01, 0.16, null], "900 K": [-0.06, -0.03, 0.12, null]}, "conductivity_mass_in_electron_masses": {"300 K": [0.22, 0.27, 0.58, null], "600 K": [0.38, 0.4, 0.58, null], "900 K": [0.51, 0.52, 0.61, null]}, "seebeck_mass_in_electron_masses": {"300 K": [0.24, 0.26, 0.47, null], "600 K": [0.34, 0.35, 0.51, null], "900 K": [0.45, 0.46, 0.56, null]}, "highest_power_factor_over_relaxation_time_1e10_W_per_m_K2_s": {"300 K": 2.9, "600 K": 9.1, "900 K": null}, "doping_at_that_power_factor_per_cm3": {"300 K": 3e+20, "600 K": 3e+20, "900 K": null}, "seebeck_coefficient_at_that_power_factor_microvolt_per_K": {"300 K": 52, "600 K": 88, "900 K": null}, "with_a_coefficient_of_at_least_100_microvolt_per_K": {"highest_power_factor_over_relaxation_time_1e10_W_per_m_K2_s": {"300 K": 1.7, "600 K": 8.8}, "doping_at_that_power_factor_per_cm3": {"300 K": 2e+19, "600 K": 2e+20}, "seebeck_coefficient_at_that_power_factor_microvolt_per_K": {"300 K": 102, "600 K": 101}}, "gap_of_these_bands_eV": 0.0}, "ground_state": {"method": "r²SCAN+rVV10", "program": "dft", "energy_above_hull_meV_per_atom": 14, "magnetic_order": "none"}, "notes_on_the_results": {"notes": ["The bands are r²SCAN's, corrected by a fit to HSE06's own levels at 58 k-points. Near the edges the fit misses a point that is left out of it by about 19 meV, on average.", "The bands have next to no gap or overlap, against an overlap of 0.01 eV in r²SCAN with spin–orbit coupling. A narrow gap or an overlap can change much with the method, and these results with it.", "The sums count the calculated bands' states within 1.2 eV of the band edges, with BoltzTraP2's limit on the Fermi function's argument (fd._FD_XMAX) set to 60. For the second set, our script finds the mean squared velocity at each energy in bins of 0.005 meV, on up to eight randomly shifted k-meshes.", "BoltzTraP2 interpolated the bands from 224 k-points that symmetry leaves distinct, and misses further points near the edges by about 1 meV. The crystal's lattice planes lie up to 18.6 Å apart, so each k-point near a band edge was put on a line of 16 across the zone, at right angles to those planes. As a check, the sums were repeated with lines of half as many, and with a Fourier series that is smoother from one line to the next, and on a coarser mesh of the interpolated bands, each time with other random shifts. That changes the given tables of Seebeck coefficients and conductivities by 3% or less, with a coefficient's size taken as at least 86 μV/K and at most 500. Any that it changes by over 5%, or doesn't give, is null, as is an axis's coefficient wherever its conductivity is. So is any mass or power factor that rests on one, or itself changes by over 10%, or whose best doping isn't settled.", "If the real crystal has a gap, even HSE06 may leave it too narrow or closed, since the structure was relaxed without one, which can move the bonds that set it.", "The undoped crystal's own electrons and holes change the coefficient by 10 μV/K or more up to 10¹⁹ per cm³ at 300 K, up to 10¹⁹ at 600 K and up to 10²⁰ at 900 K, and the second set's often at heavier doping and lower temperature too. Those values, of which some even have their sign reversed, hang on the gap, and on giving electrons and holes the same relaxation time.", "A null Seebeck coefficient at one doping is where the Fermi level would lie over 0.5 eV beyond the gap, which wasn't calculated.", "The highest power factor is sought among the dopings of 10¹⁷ to 10²¹ per cm³ that give the coefficient the carriers' own sign, and leave the Fermi level within 0.5 eV of the gap. At 300 and 600 K its coefficient is under 100 μV/K in size, so the carriers' own conduction of heat would leave a poor thermoelectric.", "The remaining notes are on the crystal's structure and ground state.", "The ground state's bands, in r²SCAN+rVV10, touch or overlap only slightly, and that functional can close a real gap."]}, "run_times": {"this_property": ["r²SCAN single point, 2 runs (10 atoms): 6 s (25 k-points) and 52 s (289 k-points) on 4 vCPUs (AMD EPYC).", "r²SCAN single point with band energies, 2 runs (10 atoms, 169 k-points): 22 s (bands at 88 k-points) and 41 s (bands at 267 k-points) on 16 vCPUs (AMD EPYC).", "r²SCAN single point with band energies (10 atoms, 169 k-points, bands at 3 k-points): 39 s on 4 vCPUs (AMD EPYC).", "r²SCAN+SOC single point with band energies, 8 runs (10 atoms, 196 k-points): from 34 s (bands at 4 k-points) to 2.8 min (bands at 69 k-points) on 16 vCPUs, summing to 9.6 min.", "Gaussian-process model of a hybrid's correction to the bands, 5 runs: 2 to 5 s each on 4 vCPUs (AMD EPYC), summing to 16 s.", "HSE06+SOC single point with band energies, 8 runs (10 atoms, 16 k-points, light settings): from 2.5 min (bands at 6 k-points) to 4.7 min (bands at 9 k-points) on 32 vCPUs (AMD EPYC), summing to 26 min.", "BoltzTraP2, band interpolation and Boltzmann transport, 4 runs (10 atoms, 22 bands): from 42 s to 63 s (both of those: 224 irreducible k-points) on 4 vCPUs (AMD EPYC), summing to 3.4 min.", "Together these used 17 vCPU-hours."]}}